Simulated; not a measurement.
{"formula": "Zr2Mo3Cr", "space_group": "R-3m", "property": "magnetic ordering temperature, exchange couplings and magnons", "method": {"name": "r²SCAN linear response, with a classical Monte Carlo", "program": "The DFT code and UppASD 6.0.2"}, "notes": ["The spins are turned slightly, with all the electrons free to relax, and the energy is mapped on E = −Σ J e·e over pairs of unit vectors, so a positive J favours parallel spins.", "The Curie–Weiss temperature is much rougher than an ordering temperature, and can have the wrong sign where couplings compete.", "A coupling's neighbours are the number of such pairs that an atom of its first site has, on average.", "The remaining notes are on the crystal's structure and ground state.", "r²SCAN puts the magnetic metals Cr, Fe and Co too low in energy beside many of their compounds, so one that has been made can seem unstable, most of all where that element is among its competing phases.", "r²SCAN can give a metal moments that are too large, or that the real one lacks, and can choose the wrong order."], "caution": "Some of these results are doubtful; see the notes after them.", "values": {"neel_temperature_K": 504, "mean_field_temperature_K": 663, "curie_weiss_temperature_K": -95, "model_keeps_the_order": true, "magnon_bandwidth_meV": 329, "fastest_magnon_speed_km_per_s": 91, "mean_spins_with_what_they_induce_μB": {"Cr": 1.3}, "chief_couplings": [{"pair": "Cr–Cr", "distance_Å": 5.25, "neighbours": 6, "spins": "parallel", "J_meV": 13.6}, {"pair": "Cr–Cr", "distance_Å": 5.39, "neighbours": 6, "spins": "opposed", "J_meV": -19.1}, {"pair": "Cr–Cr", "distance_Å": 7.52, "neighbours": 6, "spins": "opposed", "J_meV": 2.3}, {"pair": "Cr–Cr", "distance_Å": 9.17, "neighbours": 12, "spins": "opposed", "J_meV": 0.45}, {"pair": "Cr–Cr", "distance_Å": 9.41, "neighbours": 6, "spins": "parallel", "J_meV": -1.5}]}, "structure": {"cell": {"a": 5.25, "c": 13.356}, "sites": [["Zr", "6c", 0, 0, 0.3753], ["Mo", "9d", 0.5, 0, 0.5], ["Cr", "3a", 0, 0, 0]], "relaxed_in": "r²SCAN", "starting_structure": "a calculated one from the Alexandria database"}, "ground_state": {"method": "r²SCAN", "program": "dft", "energy_above_hull_meV_per_atom": 35, "magnetic_order": "antiferromagnetic"}, "notes_on_the_results": {"notes": ["In this calculation it is a metal. The moment on Zr (0.26 μB) counts as induced, and not as a spin. Induced moments are by Hirshfeld's partitioning.", "All of one atom's couplings add up to: Cr +172 meV. In such a sum each counts as positive where it favours this order. The model fades them out between 12 and 24 Å, and each sum is of the faded ones, though the chief couplings are given whole. In the model, parallel spins lie 98 meV per spin above this order, with the structure held.", "In the model this order is stable against every small turn, so no spiral, canting or other order lies lower.", "The magnons are from linear spin-wave theory without anisotropy. The higher magnons would be broadened by the electrons' spin flips.", "The response is on a k-mesh of 500 points, with a smearing of 0.1 eV.", "A metal's distant couplings converge slowly. In our test on 142 metals of up to 16 atoms, by the force theorem, a k-mesh 1.5 times as fine, with the couplings faded out by 36 Å, changed the mean-field temperature by a median 1%. It changed those stiffnesses and magnon speeds that we would give as values by a median 3%, and one in ten by over 14%, and it reversed the order's stability against small turns in 9 of the metals."]}, "run_times": {"this_property": ["r²SCAN single point (12 atoms, 75 k-points, spin-polarised, light settings): 9 s on 4 vCPUs (AMD EPYC).", "r²SCAN single point with exchange couplings (12 atoms, 500 k-points, spin-polarised): 16 min on 8 vCPUs (Intel Xeon).", "UppASD, classical Heisenberg Monte Carlo temperature scan with the model's ground state and spin waves (2 spins and 554 couplings per cell, supercells of some thousands of spins): 4.6 min on 2 vCPUs (AMD EPYC).", "Together these used 2.3 vCPU-hours."]}}